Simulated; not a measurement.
{"material": "Fe₅Si₃ on ZnO(0001)", "family": "contacts to zinc oxide and gallium oxide", "design": {"semiconductor": "ZnO", "face": "(0001)", "contact": "Fe5Si3"}, "name": "Fe₅Si₃ on ZnO(0001)", "semiconductor": "ZnO", "semiconductor_face": "(0001)", "contact": "Fe5Si3", "contact_structure": "relaxed from COD 9009219", "contact_space_group": "P6_3/mcm", "spin": "collinear, started from parallel moments", "terminating_element": null, "segregated_element": null, "method": "Periodic cells of alternating semiconductor and contact, each with two interfaces and its own orientation of the contact, which takes the strain. The learned potential PET-MAD chose each cell's endings and arrangement. Our DFT code then relaxed all but the semiconductor's middle in r²SCAN (PAW, 480 eV). A barrier joins r²SCAN's Fermi level to the bulk's HSE06 band edges through the electrostatic potential in that middle, with spin–orbit coupling in the valence edge. It is the named face's, and the interface energy is the mean of that face's and the opposite one's. The interface energy is against the bulk semiconductor and the strained contact, whose strain energy is r²SCAN's, at the chemical potentials given, which are in the middle of any range that is left free, and against the pure element for any added atoms. What any stress in that crystal adds to their difference is taken out. The comparison with measurements doesn't test that strain energy. The interface energy with no reservoir has each cell at the potentials that favour it least, of those that the two crystals allow. A relaxation has settled once its forces are under 0.12 eV/Å and the next step promises under 0.03 eV, or once they are under 0.35 eV/Å and two steps have gained under 0.03 eV.", "check_against_measurements": {"summary": "This method failed its comparison with measurements on such contacts. Against published electron barriers of 28 contacts on ZnO and β-Ga₂O₃, it was 0.57 eV off (root mean square), and 0.28 eV too low on average. The difference between two contacts was 0.75 eV off, which is worse than the 0.25 eV of predicting none, as it makes barriers vary with the metal far more than measured ones do. Compounds and interface energies are unchecked. That comparison came before the search was made to favour stoichiometric faces, and a rerun of most of its cases was still worse than predicting none. The calculated gaps of ZnO and β-Ga₂O₃ are only 2.50 and 4.19 eV, against a measured 3.35 (as quoted in Allen's thesis, University of Canterbury, 2008) and 4.88 (as quoted by Mock et al., Physical Review B 96, 245205, 2017), so hole barriers are probably too low. So these values are this method's, and aren't known to be a real contact's.", "properties": {}}, "notes": ["with one cell, the barrier is that of the arrangement found, and another search could give a different one", "on this polar face the barrier is rough, as the potential's slope in the semiconductor's middle is followed in a straight line to the face", "every interface is clean and at 0 K; the search lets the outer 3 to 4 Å of each crystal mix, which for a reactive metal can take up most or all of the contact, as that may be only 11 Å thick", "the search is short and can miss the lowest arrangement, and the barriers have no image lowering or band bending", "the k-mesh is shifted to leave out the zone's centre, so states at a band's very edge aren't sampled; a negative barrier means that the Fermi level lies in the band, and its size is rough", "VASP supplied the band edges' small steps from the k-mesh to the true extrema, and the spin–orbit shift", "in choosing the cells, any more or less O than a stoichiometric face has was priced at whichever end of the semiconductor's range of chemical potentials favours it least", "the search could add or remove outer atoms, so the element that meets the contact needn't be the one that usually ends this face"], "caution": "Some of these results are doubtful; see the notes after them.", "electron_barrier_eV": -0.33, "hole_barrier_eV": 2.82, "hse06_band_gap_eV": 2.5, "interface_energy_J_per_m2": 1.35, "interface_energy_with_no_reservoir_J_per_m2": 1.5, "values_are": "means over the cells", "cells_without_a_result": 0, "barrier_standard_error_eV": 0.27, "barrier_standard_error_is": "from the 0.27 eV by which such a contact's cells usually scatter", "chemical_potentials_against_the_elements_eV": {"Zn": -1.64, "O": -1.64, "Fe": -0.19, "Si": -0.31}, "cells": [{"contact_face": "(0001)", "contact_strains_percent": [-3.4, -3.4], "area_angstrom2": 36.3, "formula": "Fe28O36Si19Zn36", "electron_barrier_eV": -0.33, "hole_barrier_eV": 2.82, "interface_energy_J_per_m2": 1.35, "rough_electron_barrier_at_the_opposite_face_eV": null, "depth_of_the_deepest_atom_whose_bonding_differs_from_the_bulks_angstrom": 5.5, "k_mesh": [6, 6, 1], "largest_force_eV_per_angstrom": 0.068, "relaxation_settled": true, "thickest_mixed_layer_angstrom": 0.0, "contact_atoms": 47, "contact_atoms_over_3.6_angstrom_from_the_semiconductors": 32, "structure_from_the_learned_potential": {"lattice_angstrom": [[6.478, 0.0, 0.0], [-3.239, 5.61, 0.0], [-0.538, 0.248, 38.05]], "species": ["Fe", "Fe", "Fe", "Si", "Si", "Si", "Fe", "Fe", "Fe", "Fe", "Fe", "Si", "Si", "Si", "Si", "O", "O", "O", "O", "Zn", "Zn", "Zn", "Zn", "O", "O", "O", "O", "Zn", "Zn", "Zn", "Zn", "O", "O", "O", "O", "Zn", "Zn", "Zn", "Zn", "O", "O", "O", "O", "Zn", "Zn", "Zn", "Zn", "O", "O", "O", "O", "Zn", "Zn", "Zn", "Zn", "O", "O", "O", "O", "Zn", "Zn", "Zn", "Zn", "O", "O", "O", "O", "Zn", "Zn", "Zn", "Zn", "Zn", "Zn", "O", "O", "Zn", "O", "O", "Zn", "O", "O", "Zn", "Zn", "O", "Zn", "O", "Zn", "Si", "Si", "Si", "Fe", "Fe", "Fe", "Fe", "Fe", "Si", "Si", "Si", "Fe", "Fe", "Fe", "Fe", "Fe", "Si", "Si", "Si", "Fe", "Fe", "Fe", "Fe", "Fe", "Fe", "Fe", "Si", "Si", "Si", "Fe", "Fe", "Fe"], "cartesian_positions_angstrom": [[4.03, 1.358, -15.467], [-1.566, 5.608, -15.47], [0.79, 4.246, -15.468], [1.942, 2.25, -15.397], [-1.297, 3.354, -15.397], [2.606, 5.61, -15.398], [3.242, 3.743, -14.003], [0.003, 1.869, -14.001], [-0.761, 4.296, -13.416], [2.487, 1.32, -13.414], [1.53, 5.606, -13.415], [4.57, 2.299, -12.727], [-2.649, 5.612, -12.723], [1.33, 3.308, -12.728], [0.008, 5.609, -11.91], [4.729, 2.563, -10.92], [0.281, 0.007, -10.918], [1.475, 3.041, -10.921], [0.006, 5.607, -10.258], [0.0, 1.869, -10.196], [1.876, 4.805, -10.085], [2.999, 2.018, -10.09], [-1.626, 4.389, -10.084], [0.0, 1.871, -8.244], [3.186, 1.913, -8.166], [-1.626, 4.609, -8.162], [1.684, 4.701, -8.162], [0.002, 5.611, -7.575], [4.847, 2.75, -7.48], [1.578, 2.841, -7.481], [0.054, 0.019, -7.48], [0.013, 0.007, -5.538], [4.855, 2.793, -5.539], [-0.0, 5.612, -5.597], [1.608, 2.816, -5.539], [1.614, 4.693, -4.895], [3.225, 1.858, -4.895], [-1.603, 4.671, -4.895], [-0.001, 1.871, -4.878], [1.619, 4.675, -2.929], [3.239, 1.87, -2.929], [-1.619, 4.675, -2.929], [0.0, 1.87, -2.929], [0.0, 0.0, -2.296], [4.858, 2.805, -2.296], [0.0, 5.61, -2.296], [1.619, 2.805, -2.296], [0.0, 0.0, -0.316], [4.858, 2.805, -0.316], [0.0, 5.61, -0.316], [1.619, 2.805, -0.316], [1.619, 4.675, 0.316], [3.239, 1.87, 0.316], [-1.619, 4.675, 0.316], [0.0, 1.87, 0.316], [1.619, 4.675, 2.296], [3.239, 1.87, 2.296], [-1.619, 4.675, 2.296], [0.0, 1.87, 2.296], [0.0, 0.0, 2.929], [4.858, 2.805, 2.929], [0.0, 5.61, 2.929], [1.619, 2.805, 2.929], [-0.007, 0.022, 4.944], [4.863, 2.79, 4.923], [-0.037, 5.609, 4.966], [1.671, 2.806, 4.884], [1.601, 4.675, 5.288], [3.266, 1.871, 5.601], [-1.645, 4.636, 5.589], [0.018, 1.914, 5.688], [1.17, 2.742, 7.752], [6.23, 0.087, 7.987], [-1.856, 4.692, 7.584], [3.03, 1.911, 7.588], [2.917, 0.094, 8.314], [1.416, 4.611, 8.421], [-0.27, 1.835, 8.811], [4.506, 2.898, 8.43], [2.792, 0.132, 10.287], [-2.143, 3.107, 10.416], [-0.478, 2.023, 10.743], [1.21, 4.625, 10.473], [1.206, 2.851, 11.376], [3.131, 1.79, 11.312], [5.826, 0.13, 11.383], [-1.869, 4.874, 11.335], [5.377, 0.253, 13.091], [1.406, 2.572, 13.114], [-1.83, 3.605, 13.47], [3.475, 1.562, 13.718], [0.235, 4.626, 13.764], [1.27, 0.266, 13.764], [-0.48, 2.088, 14.397], [2.664, 4.015, 14.435], [0.754, 3.618, 15.724], [3.995, 2.474, 15.724], [0.127, 0.249, 15.729], [-1.336, 4.468, 15.796], [4.298, 0.248, 15.814], [1.917, 1.621, 15.82], [2.701, 3.983, 16.846], [-0.534, 2.112, 16.838], [5.266, 0.245, 18.046], [1.425, 2.46, 18.048], [-1.815, 3.634, 18.047], [1.095, 0.242, 18.03], [0.271, 4.456, 18.031], [3.51, 1.635, 18.039], [-0.535, 2.114, 19.201], [2.705, 3.985, 19.204], [4.32, 0.246, 20.369], [1.899, 1.64, 20.371], [0.147, 0.246, 20.354], [0.746, 3.638, 20.355], [3.984, 2.461, 20.356], [-1.341, 4.457, 20.372], [2.704, 3.986, 21.568], [-0.535, 2.114, 21.567]]}, "structure_relaxed_in_r2scan": {"lattice_angstrom": [[6.478, 0.0, 0.0], [-3.239, 5.61, 0.0], [-0.536, 0.3, 38.532]], "species": ["Fe", "Fe", "Fe", "Si", "Si", "Si", "Fe", "Fe", "Fe", "Fe", "Fe", "Si", "Si", "Si", "Si", "O", "O", "O", "O", "Zn", "Zn", "Zn", "Zn", "O", "O", "O", "O", "Zn", "Zn", "Zn", "Zn", "O", "O", "O", "O", "Zn", "Zn", "Zn", "Zn", "O", "O", "O", "O", "Zn", "Zn", "Zn", "Zn", "O", "O", "O", "O", "Zn", "Zn", "Zn", "Zn", "O", "O", "O", "O", "Zn", "Zn", "Zn", "Zn", "O", "O", "O", "O", "Zn", "Zn", "Zn", "Zn", "Zn", "Zn", "O", "O", "Zn", "O", "O", "Zn", "O", "O", "Zn", "Zn", "O", "Zn", "O", "Zn", "Si", "Si", "Si", "Fe", "Fe", "Fe", "Fe", "Fe", "Si", "Si", "Si", "Fe", "Fe", "Fe", "Fe", "Fe", "Si", "Si", "Si", "Fe", "Fe", "Fe", "Fe", "Fe", "Fe", "Fe", "Si", "Si", "Si", "Fe", "Fe", "Fe"], "cartesian_positions_angstrom": [[3.993, 1.303, -15.637], [-1.527, 5.6, -15.642], [0.761, 4.281, -15.643], [1.928, 2.255, -15.639], [-1.311, 3.331, -15.627], [2.613, 5.604, -15.639], [3.242, 3.732, -14.121], [-0.006, 1.868, -14.106], [-0.819, 4.205, -13.545], [2.426, 1.42, -13.554], [1.636, 5.601, -13.557], [4.542, 2.259, -12.748], [-2.607, 5.603, -12.748], [1.302, 3.35, -12.748], [0.008, 5.623, -12.099], [4.73, 2.571, -10.957], [0.274, 0.006, -10.956], [1.478, 3.039, -10.955], [0.005, 5.616, -10.425], [0.002, 1.87, -10.224], [1.846, 4.809, -10.099], [3.013, 2.003, -10.1], [-1.609, 4.417, -10.101], [-0.002, 1.872, -8.276], [3.182, 1.904, -8.183], [-1.619, 4.617, -8.184], [1.67, 4.71, -8.182], [-0.001, 5.614, -7.555], [4.848, 2.753, -7.495], [1.573, 2.843, -7.494], [0.051, 0.023, -7.495], [0.018, 0.003, -5.547], [4.859, 2.789, -5.547], [0.004, 5.609, -5.583], [1.612, 2.814, -5.547], [1.623, 4.69, -4.902], [3.228, 1.862, -4.902], [-1.603, 4.666, -4.902], [0.003, 1.869, -4.888], [1.619, 4.675, -2.929], [3.239, 1.87, -2.929], [-1.619, 4.675, -2.929], [0.0, 1.87, -2.929], [0.0, 0.0, -2.296], [4.858, 2.805, -2.296], [0.0, 5.61, -2.296], [1.619, 2.805, -2.296], [0.0, 0.0, -0.316], [4.858, 2.805, -0.316], [0.0, 5.61, -0.316], [1.619, 2.805, -0.316], [1.619, 4.675, 0.316], [3.239, 1.87, 0.316], [-1.619, 4.675, 0.316], [0.0, 1.87, 0.316], [1.619, 4.675, 2.296], [3.239, 1.87, 2.296], [-1.619, 4.675, 2.296], [0.0, 1.87, 2.296], [0.0, 0.0, 2.929], [4.858, 2.805, 2.929], [0.0, 5.61, 2.929], [1.619, 2.805, 2.929], [0.002, -0.032, 4.904], [4.869, 2.767, 4.917], [-0.03, 5.596, 4.956], [1.64, 2.778, 4.896], [1.6, 4.655, 5.286], [3.261, 1.865, 5.611], [-1.634, 4.614, 5.599], [-0.002, 1.847, 5.701], [1.236, 2.766, 7.786], [6.253, 0.225, 7.833], [-1.831, 4.711, 7.581], [3.06, 1.925, 7.597], [2.937, 0.101, 8.318], [1.486, 4.665, 8.397], [-0.212, 1.911, 8.843], [4.541, 2.931, 8.439], [2.813, 0.112, 10.306], [-2.168, 3.096, 10.416], [-0.449, 2.077, 10.752], [1.306, 4.688, 10.418], [1.212, 2.952, 11.404], [3.151, 1.772, 11.337], [5.842, 0.203, 11.445], [-1.814, 4.818, 11.379], [5.37, 0.359, 13.123], [1.44, 2.703, 13.114], [-1.863, 3.67, 13.54], [3.465, 1.626, 13.764], [0.234, 4.762, 13.918], [1.308, 0.424, 13.864], [-0.429, 2.16, 14.472], [2.616, 4.128, 14.538], [0.755, 3.634, 15.975], [4.012, 2.574, 15.871], [0.084, 0.288, 15.952], [-1.315, 4.56, 15.904], [4.229, 0.303, 15.953], [1.934, 1.617, 15.928], [2.695, 4.019, 17.046], [-0.554, 2.152, 17.032], [5.276, 0.288, 18.261], [1.404, 2.516, 18.254], [-1.835, 3.655, 18.226], [1.157, 0.278, 18.263], [0.22, 4.562, 18.266], [3.463, 1.617, 18.241], [-0.548, 2.162, 19.436], [2.704, 4.023, 19.439], [4.233, 0.287, 20.571], [1.931, 1.616, 20.568], [0.114, 0.289, 20.594], [0.75, 3.661, 20.594], [3.988, 2.521, 20.597], [-1.306, 4.575, 20.564], [2.702, 4.028, 21.835], [-0.542, 2.162, 21.836]]}}], "notes_on_the_results": {"why_null": "Values of rough_electron_barrier_at_the_opposite_face_eV that aren't known to be sound are left out.", "notes": ["at electron barriers under 0.37 eV the Fermi level is inside r²SCAN's own conduction band, whose electrons may hold the barrier up", "the search could add or remove atoms at the chemical potentials given, as if from a reservoir, and the interface energy includes what that gained; had the two crystals been their only source, with pure elements left over, the same cells would give 1.50 J/m², or less if those elements reacted in turn", "the learned potential has no spin; in r²SCAN the moments were started parallel, and some may have turned over; no other start was tried, though another order may lie lower, and the real crystal may be antiferromagnetic or nonmagnetic"]}, "run_times": ["structure search with the learned potential PET-MAD (119 atoms): 666 s on 16 vCPUs (AMD EPYC).", "r²SCAN relaxation in our DFT code (119 atoms): 558 s on 16 vCPUs (Intel Xeon).", "r²SCAN single point in our DFT code (119 atoms): 9,265 s on 16 vCPUs (AMD EPYC).", "r²SCAN relaxation of the bulk contact, strained and unstrained, in our DFT code (16 atoms): 133 s on 4 vCPUs (AMD EPYC)."]}